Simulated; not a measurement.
{"series": "Ions by the loss of Me from WOₙMe2, in the gas", "what_changes": "the number of O ligands, n", "about": "These values are gathered from the members' own records, and the series may have further members that aren't given here. A pair of members is compared in the methods that have both. The methods disagree on it if two put it in opposite orders, each by more than any stated margin, and it's otherwise too close to tell if one is within that margin. Signs are counted likewise. A percentage is null where the mean size is within the margin. Agreement between methods doesn't show that they're right.", "quantities": [{"quantity": "the threshold at 0 K of dissociative attachment, with the electron on what is lost, in eV", "methods_and_checks": ["A threshold is the least energy that an electron has to bring for the parts at rest, with no barrier or resonance calculated, and a negative one means that the step gives out energy. Single points in PySCF, in a triple-zeta basis with diffuse functions (quadruple zeta for CCSD(T)), on ωB97X-D3(BJ) structures, with a shared spin–orbit shift and, unless the value is vertical, zero-point energy. A member may never have been made. Each ion has the lowest form that any start reached. Other isomers weren't searched for, and may lie lower. Thresholds of attachment aren't checked against measurements."], "members": [{"member": "e⁻ + W(O)Me2 → W(O)Me + CH3⁻", "note": "The singlet of W(O)Me2 lies too close to its triplet to be sure of its spin.", "ωB97M-V": 3.26, "PBE0-D3(BJ)": 3.32, "r²SCAN-D4": 3.28, "B2GP-PLYP-D3(BJ)": 3.33, "CCSD(T)": 3.16}, {"member": "e⁻ + WO2Me2 → WO2Me + CH3⁻", "ωB97M-V": 3.5, "PBE0-D3(BJ)": 3.59, "r²SCAN-D4": 3.54, "B2GP-PLYP-D3(BJ)": 3.61, "CCSD(T)": 3.45}], "agreement": {"margin": 0.05, "all methods": {"on_each_member's_sign": {"agree": 2, "disagree": 0}, "on_each_pair's_order": {"agree": 1, "disagree": 0}}, "PBE0-D3(BJ) against ωB97M-V": {"on_each_member's_sign": {"agree": 2, "disagree": 0}, "on_each_pair's_order": {"agree": 1, "disagree": 0}, "mean_difference": 0.075, "mean_absolute_difference_as_percent_of_the_mean_size": 2.2, "mean_absolute_difference_in_changes_between_members_as_percent_of_their_mean_size": 12.5}, "r²SCAN-D4 against ωB97M-V": {"on_each_member's_sign": {"agree": 2, "disagree": 0}, "on_each_pair's_order": {"agree": 1, "disagree": 0}, "mean_difference": 0.03, "mean_absolute_difference_as_percent_of_the_mean_size": 0.9, "mean_absolute_difference_in_changes_between_members_as_percent_of_their_mean_size": 8.3}, "B2GP-PLYP-D3(BJ) against ωB97M-V": {"on_each_member's_sign": {"agree": 2, "disagree": 0}, "on_each_pair's_order": {"agree": 1, "disagree": 0}, "mean_difference": 0.09, "mean_absolute_difference_as_percent_of_the_mean_size": 2.7, "mean_absolute_difference_in_changes_between_members_as_percent_of_their_mean_size": 16.7}, "CCSD(T) against ωB97M-V": {"on_each_member's_sign": {"agree": 2, "disagree": 0}, "on_each_pair's_order": {"agree": 1, "disagree": 0}, "mean_difference": -0.075, "mean_absolute_difference_as_percent_of_the_mean_size": 2.2, "mean_absolute_difference_in_changes_between_members_as_percent_of_their_mean_size": 20.8}}}, {"quantity": "the threshold at 0 K of dissociative ionisation, in eV", "methods_and_checks": ["A threshold is the least energy that an electron has to bring for the parts at rest, with no barrier or resonance calculated, and a negative one means that the step gives out energy. Single points in PySCF, in a triple-zeta basis with diffuse functions (quadruple zeta for CCSD(T)), on ωB97X-D3(BJ) structures, with a shared spin–orbit shift and, unless the value is vertical, zero-point energy. A member may never have been made. Each ion has the lowest form that any start reached. Other isomers weren't searched for, and may lie lower. The check that follows covers only the members that are marked as within it. On 16 measured thresholds of dissociative ionisation (of halomethanes, three hydrides and three carbonyls), ωB97M-V is off by a mean of 0.25 eV (2.1%), which passes the limit of 3% that was set beforehand, as do its trends."], "members": [{"member": "e⁻ + W(O)Me2 → W(O)Me⁺ + CH3 + 2 e⁻", "note": "The singlet of W(O)Me2 lies too close to its triplet to be sure of its spin.", "ωB97M-V": 10.89, "PBE0-D3(BJ)": 10.77, "r²SCAN-D4": 10.62, "B2GP-PLYP-D3(BJ)": 10.65, "CCSD(T)": 10.7}, {"member": "e⁻ + WO2Me2 → WO2Me⁺ + CH3 + 2 e⁻", "ωB97M-V": 12.27, "PBE0-D3(BJ)": 12.12, "r²SCAN-D4": 11.99, "B2GP-PLYP-D3(BJ)": 11.95, "CCSD(T)": 12.02}], "agreement": {"margin": 0.05, "all methods": {"on_each_member's_sign": {"agree": 2, "disagree": 0}, "on_each_pair's_order": {"agree": 1, "disagree": 0}}, "PBE0-D3(BJ) against ωB97M-V": {"on_each_member's_sign": {"agree": 2, "disagree": 0}, "on_each_pair's_order": {"agree": 1, "disagree": 0}, "mean_difference": -0.135, "mean_absolute_difference_as_percent_of_the_mean_size": 1.2, "mean_absolute_difference_in_changes_between_members_as_percent_of_their_mean_size": 2.2}, "r²SCAN-D4 against ωB97M-V": {"on_each_member's_sign": {"agree": 2, "disagree": 0}, "on_each_pair's_order": {"agree": 1, "disagree": 0}, "mean_difference": -0.275, "mean_absolute_difference_as_percent_of_the_mean_size": 2.4, "mean_absolute_difference_in_changes_between_members_as_percent_of_their_mean_size": 0.7}, "B2GP-PLYP-D3(BJ) against ωB97M-V": {"on_each_member's_sign": {"agree": 2, "disagree": 0}, "on_each_pair's_order": {"agree": 1, "disagree": 0}, "mean_difference": -0.28, "mean_absolute_difference_as_percent_of_the_mean_size": 2.4, "mean_absolute_difference_in_changes_between_members_as_percent_of_their_mean_size": 5.8}, "CCSD(T) against ωB97M-V": {"on_each_member's_sign": {"agree": 2, "disagree": 0}, "on_each_pair's_order": {"agree": 1, "disagree": 0}, "mean_difference": -0.22, "mean_absolute_difference_as_percent_of_the_mean_size": 1.9, "mean_absolute_difference_in_changes_between_members_as_percent_of_their_mean_size": 4.3}}}, {"quantity": "the threshold at 0 K of dissociative attachment, with the electron on what remains, in eV", "methods_and_checks": ["A threshold is the least energy that an electron has to bring for the parts at rest, with no barrier or resonance calculated, and a negative one means that the step gives out energy. Single points in PySCF, in a triple-zeta basis with diffuse functions (quadruple zeta for CCSD(T)), on ωB97X-D3(BJ) structures, with a shared spin–orbit shift and, unless the value is vertical, zero-point energy. A member may never have been made. Each ion has the lowest form that any start reached. Other isomers weren't searched for, and may lie lower. Thresholds of attachment aren't checked against measurements."], "members": [{"member": "e⁻ + W(O)Me2 → W(O)Me⁻ + CH3", "note": "The singlet of W(O)Me2 lies too close to its triplet to be sure of its spin.", "ωB97M-V": 1.92, "PBE0-D3(BJ)": 2.07, "r²SCAN-D4": 2.02, "B2GP-PLYP-D3(BJ)": 1.96, "CCSD(T)": 1.79}, {"member": "e⁻ + WO2Me2 → WO2Me⁻ + CH3", "ωB97M-V": 1.56, "PBE0-D3(BJ)": 1.72, "r²SCAN-D4": 1.71, "B2GP-PLYP-D3(BJ)": 1.7, "CCSD(T)": 1.5}], "agreement": {"margin": 0.05, "all methods": {"on_each_member's_sign": {"agree": 2, "disagree": 0}, "on_each_pair's_order": {"agree": 1, "disagree": 0}}, "PBE0-D3(BJ) against ωB97M-V": {"on_each_member's_sign": {"agree": 2, "disagree": 0}, "on_each_pair's_order": {"agree": 1, "disagree": 0}, "mean_difference": 0.155, "mean_absolute_difference_as_percent_of_the_mean_size": 8.9, "mean_absolute_difference_in_changes_between_members_as_percent_of_their_mean_size": 2.8}, "r²SCAN-D4 against ωB97M-V": {"on_each_member's_sign": {"agree": 2, "disagree": 0}, "on_each_pair's_order": {"agree": 1, "disagree": 0}, "mean_difference": 0.125, "mean_absolute_difference_as_percent_of_the_mean_size": 7.2, "mean_absolute_difference_in_changes_between_members_as_percent_of_their_mean_size": 13.9}, "B2GP-PLYP-D3(BJ) against ωB97M-V": {"on_each_member's_sign": {"agree": 2, "disagree": 0}, "on_each_pair's_order": {"agree": 1, "disagree": 0}, "mean_difference": 0.09, "mean_absolute_difference_as_percent_of_the_mean_size": 5.2, "mean_absolute_difference_in_changes_between_members_as_percent_of_their_mean_size": 27.8}, "CCSD(T) against ωB97M-V": {"on_each_member's_sign": {"agree": 2, "disagree": 0}, "on_each_pair's_order": {"agree": 1, "disagree": 0}, "mean_difference": -0.095, "mean_absolute_difference_as_percent_of_the_mean_size": 5.5, "mean_absolute_difference_in_changes_between_members_as_percent_of_their_mean_size": 19.4}}}]}